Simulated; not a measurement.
{"material": "amorphous Al₀.₅Si₀.₅O₁.₀₇N₀.₄₆ on 4H-SiC", "family": "amorphous insulators on GaN and silicon carbide", "design": {"channel": "4H-SiC", "host": "Al", "guest": "Si", "share": 0.5, "nitrogen": 0.3}, "what": "one cell of amorphous Al₀.₅Si₀.₅O₁.₀₇N₀.₄₆", "formula": "Al25N23O53Si25", "method": "Quenched from the melt with the learned potential PET-MAD, which also gave the vibrations, and relaxed with its cell in r²SCAN (our DFT code). The gap with vibrations is from one snapshot, so its difference from the gap at rest is noisy. A gap is at Γ. It passes over one filled level for every 20 anions, and up to as many empty ones that are spread over fewer than ten atoms. The optical permittivity is from r²SCAN in VASP.", "check_against_measurements": {"summary": "Barriers for holes were compared with 18 photoemission values from three groups, mostly of simple oxides on GaN. A change of insulator within one group's values was 0.63 eV off, against 1.03 eV for predicting no change, but among the metal oxides alone it was hardly better than predicting no change. Barriers for electrons failed the same check (1.6 eV off, no better than no change), and oxynitrides, the interface's own dipole and the other properties are unchecked.", "properties": {"barrier for holes": {"bar": "missed, with an error in a change of 0.63 eV, where 0.5 was allowed and predicting no change gives 1.03", "least_change_taken_as_resolved": "0.65 eV"}}, "failed": {"barrier for electrons": "an error in a change of 1.63 eV, against a bar of 0.50 and 1.60 for predicting no change"}}, "known_limit": "Against 12 measured cases on GaN and SiC, ten of this method's conduction edges were within about 0.8 eV, as often high as low. MgO's was about 3 eV too low, and that of an oxide of Al and Ti 1.5 eV too high. So a change in the barrier for electrons between insulators was no better than predicting none.", "caveats": ["By our own rule, a cell is partly crystallised if its cations' strongest Bragg peak is over half a perfect crystal's. Glassy ones have 0.15 to 0.4 of it, and some lie between.", "The hybrid's gaps of these glasses can miss those of real films by about 2 eV either way. Silica's is 9.9 eV against a measured 8.9 (Afanas'ev and Stesmans, 2000), and MgO's barriers on GaN are 2.3 eV for holes and 0.1 for electrons, against a measured 1.2 and 2.8 (Supardan and colleagues, 2019)."], "quench_ps": 13.8, "partly_crystallised": false, "density_g_cm3": 2.582, "optical_permittivity_zz": 2.757, "gap_ev": {"r2scan": 4.13, "hse06": 5.066, "dielectric_dependent_pbe0": 6.836, "dielectric_dependent_pbe0_with_vibrations": 6.613}, "cations": {"Al": {"anions_around": 4.24, "median_bond_angstrom": 1.831}, "Si": {"anions_around": 4.0, "median_bond_angstrom": 1.678}}, "largest_force_left_ev_angstrom": 0.042, "structure_from_learned_potential": {"lattice_angstrom": [[11.825, 0.0, 0.0], [0.0, 11.825, 0.0], [0.0, 0.0, 11.825]], "sites_fractional": [["Al", 0.5162, 0.7041, 0.0734], ["Si", 0.6651, 0.3749, 0.2243], ["O", 0.7812, 0.433, 0.271], ["O", 0.967, 0.7028, 0.5466], ["Si", 0.072, 0.5285, 0.7449], ["Al", 0.4142, 0.1642, 0.4971], ["O", 0.6735, 0.243, 0.834], ["Al", 0.8033, 0.1606, 0.1708], ["Si", 0.6862, 0.6203, 0.6946], ["O", 0.5839, 0.6837, 0.6331], ["N", 0.4719, 0.2507, 0.7904], ["N", 0.1367, 0.9798, 0.8628], ["Si", 0.1506, 0.7592, 0.2799], ["O", 0.8542, 0.2684, 0.9712], ["Al", 0.2592, 0.7349, 0.6585], ["N", 0.5339, 0.8937, 0.5698], ["Al", 0.2937, 0.1687, 0.3165], ["O", 0.2299, 0.0548, 0.2448], ["Al", 0.5056, 0.409, 0.7562], ["O", 0.2902, 0.829, 0.9372], ["O", 0.9709, 0.5588, 0.841], ["N", 0.3778, 0.6591, 0.1225], ["Si", 0.4757, 0.7714, 0.6137], ["O", 0.039, 0.7022, 0.2162], ["N", 0.4275, 0.8354, 0.3457], ["O", 0.0238, 0.0666, 0.342], ["N", 0.3867, 0.2259, 0.2006], ["Si", 0.3719, 0.7083, 0.3986], ["Al", 0.5456, 0.2534, 0.9255], ["O", 0.6175, 0.0894, 0.6808], ["O", 0.9143, 0.625, 0.0299], ["Si", 0.1842, 0.9849, 0.1363], ["O", 0.5931, 0.8642, 0.7914], ["N", 0.371, 0.0497, 0.4009], ["O", 0.2372, 0.218, 0.8218], ["Al", 0.0439, 0.0668, 0.9473], ["Al", 0.831, 0.5966, 0.9052], ["O", 0.0695, 0.0336, 0.0897], ["N", 0.5676, 0.3572, 0.3356], ["Al", 0.0339, 0.2076, 0.286], ["O", 0.9954, 0.0171, 0.7024], ["N", 0.1876, 0.6096, 0.7214], ["Al", 0.6369, 0.9453, 0.6724], ["Si", 0.5905, 0.2132, 0.7164], ["Si", 0.9687, 0.2902, 0.0358], ["O", 0.0019, 0.5019, 0.6311], ["O", 0.8487, 0.1075, 0.5516], ["Al", 0.2676, 0.3283, 0.1603], ["O", 0.4459, 0.9714, 0.1819], ["Al", 0.8413, 0.1951, 0.4389], ["N", 0.6271, 0.6341, 0.9863], ["Si", 0.9993, 0.7181, 0.0867], ["O", 0.7858, 0.0065, 0.1314], ["O", 0.5463, 0.4085, 0.9238], ["N", 0.7891, 0.9172, 0.6745], ["N", 0.3451, 0.4398, 0.235], ["Si", 0.8546, 0.3983, 0.3823], ["O", 0.7593, 0.4648, 0.9338], ["Si", 0.0531, 0.8117, 0.5334], ["O", 0.8353, 0.3623, 0.7255], ["Al", 0.0527, 0.5314, 0.9686], ["O", 0.5084, 0.8112, 0.9673], ["N", 0.9449, 0.2901, 0.3754], ["O", 0.7845, 0.5634, 0.6028], ["Al", 0.3233, 0.9426, 0.293], ["Al", 0.643, 0.7696, 0.9041], ["O", 0.5627, 0.1689, 0.463], ["Si", 0.9897, 0.9395, 0.3741], ["Al", 0.4905, 0.9548, 0.441], ["O", 0.3766, 0.4724, 0.7424], ["O", 0.962, 0.9243, 0.5166], ["O", 0.3495, 0.152, 0.6204], ["O", 0.3101, 0.5926, 0.9182], ["N", 0.3622, 0.72, 0.5387], ["O", 0.8736, 0.8962, 0.3193], ["O", 0.6983, 0.2584, 0.1606], ["N", 0.5927, 0.325, 0.6171], ["O", 0.6153, 0.9458, 0.3247], ["N", 0.7574, 0.6895, 0.7995], ["O", 0.9761, 0.8217, 0.8083], ["N", 0.2118, 0.8567, 0.1915], ["O", 0.0641, 0.2251, 0.9512], ["Si", 0.6126, 0.2967, 0.468], ["Si", 0.2699, 0.9637, 0.9102], ["N", 0.3768, 0.0072, 0.8312], ["Si", 0.1804, 0.3049, 0.903], ["Si", 0.6313, 0.4953, 0.994], ["Si", 0.4283, 0.3367, 0.2955], ["O", 0.906, 0.5166, 0.431], ["O", 0.7872, 0.1174, 0.317], ["O", 0.5223, 0.1479, 0.017], ["Si", 0.9183, 0.5757, 0.5519], ["Si", 0.8877, 0.9991, 0.6195], ["O", 0.1164, 0.6654, 0.0183], ["O", 0.2824, 0.0302, 0.0402], ["O", 0.0159, 0.4152, 0.0528], ["O", 0.7679, 0.8589, 0.9405], ["O", 0.3615, 0.2797, 0.4088], ["O", 0.5942, 0.7842, 0.1739], ["O", 0.9421, 0.8415, 0.0725], ["O", 0.4504, 0.6088, 0.3419], ["O", 0.6359, 0.4969, 0.7313], ["Al", 0.7895, 0.3322, 0.8576], ["Al", 0.4486, 0.8707, 0.8428], ["O", 0.1706, 0.2578, 0.2585], ["N", 0.1382, 0.839, 0.645], ["Si", 0.0687, 0.9104, 0.7563], ["N", 0.1477, 0.4406, 0.8462], ["Al", 0.3554, 0.1479, 0.7632], ["O", 0.9476, 0.2158, 0.153], ["Al", 0.4228, 0.1034, 0.1085], ["Al", 0.735, 0.401, 0.6284], ["Si", 0.2733, 0.5292, 0.8071], ["Al", 0.7566, 0.974, 0.2847], ["N", 0.7563, 0.3325, 0.4765], ["N", 0.251, 0.6653, 0.3233], ["O", 0.2425, 0.3351, 0.0189], ["O", 0.3939, 0.7766, 0.7327], ["O", 0.6152, 0.4549, 0.1252], ["Al", 0.2759, 0.7, 0.0125], ["N", 0.0932, 0.8349, 0.3938], ["Si", 0.85, 0.9339, 0.0241], ["O", 0.902, 0.0303, 0.9454], ["Si", 0.525, 0.8727, 0.2438], ["Al", 0.8311, 0.8305, 0.7918], ["Si", 0.3536, 0.5837, 0.2412]]}, "structure_after_r2scan": {"lattice_angstrom": [[11.798, -0.285, 0.006], [-0.285, 11.569, 0.133], [0.006, 0.133, 12.006]], "sites_fractional": [["Al", 0.5055, 0.7065, 0.0672], ["Si", 0.6778, 0.38, 0.2238], ["O", 0.7949, 0.4434, 0.2684], ["O", 0.9618, 0.7128, 0.549], ["Si", 0.0703, 0.5278, 0.7516], ["Al", 0.4109, 0.1602, 0.491], ["O", 0.6728, 0.2449, 0.8294], ["Al", 0.8046, 0.164, 0.1662], ["Si", 0.6798, 0.6123, 0.6992], ["O", 0.5822, 0.6797, 0.6348], ["N", 0.4717, 0.262, 0.7889], ["N", 0.1369, 0.9768, 0.8644], ["Si", 0.1388, 0.7491, 0.2826], ["O", 0.8626, 0.2809, 0.962], ["Al", 0.2603, 0.7396, 0.6623], ["N", 0.5394, 0.8944, 0.5632], ["Al", 0.2962, 0.1602, 0.3071], ["O", 0.2284, 0.0372, 0.2446], ["Al", 0.4968, 0.4229, 0.8021], ["O", 0.2852, 0.8244, 0.9401], ["O", 0.9817, 0.5607, 0.8569], ["N", 0.3682, 0.6625, 0.1259], ["Si", 0.4776, 0.7694, 0.612], ["O", 0.0162, 0.6963, 0.231], ["N", 0.4261, 0.829, 0.3495], ["O", 0.0235, 0.0728, 0.3369], ["N", 0.3956, 0.2192, 0.1928], ["Si", 0.3635, 0.7003, 0.4045], ["Al", 0.5508, 0.2401, 0.9221], ["O", 0.6026, 0.092, 0.6882], ["O", 0.8801, 0.6341, 0.0412], ["Si", 0.1856, 0.9749, 0.1321], ["O", 0.5962, 0.8637, 0.786], ["N", 0.368, 0.0436, 0.3987], ["O", 0.2339, 0.2086, 0.8137], ["Al", 0.0462, 0.0623, 0.9482], ["Al", 0.8403, 0.6002, 0.905], ["O", 0.0745, 0.0295, 0.0879], ["N", 0.5785, 0.3492, 0.3307], ["Al", 0.0403, 0.214, 0.2731], ["O", 0.0053, 0.023, 0.698], ["N", 0.1885, 0.6169, 0.7364], ["Al", 0.6391, 0.9515, 0.6682], ["Si", 0.5869, 0.2233, 0.7105], ["Si", 0.9766, 0.2957, 0.0288], ["O", 0.998, 0.513, 0.6396], ["O", 0.8637, 0.1159, 0.5454], ["Al", 0.2825, 0.3218, 0.1431], ["O", 0.4426, 0.9627, 0.1842], ["Al", 0.8582, 0.1956, 0.4263], ["N", 0.6026, 0.6308, 0.9774], ["Si", 0.9716, 0.7172, 0.1032], ["O", 0.7794, 0.008, 0.1294], ["O", 0.546, 0.3946, 0.9467], ["N", 0.7912, 0.927, 0.6722], ["N", 0.3562, 0.4351, 0.2241], ["Si", 0.8685, 0.4042, 0.3756], ["O", 0.7546, 0.4693, 0.9327], ["Si", 0.0578, 0.8196, 0.5329], ["O", 0.8362, 0.3674, 0.722], ["Al", 0.0835, 0.5427, 0.9748], ["O", 0.5086, 0.8202, 0.9644], ["N", 0.9602, 0.3007, 0.3615], ["O", 0.7777, 0.5586, 0.603], ["Al", 0.3237, 0.9333, 0.2973], ["Al", 0.6377, 0.7669, 0.9001], ["O", 0.5629, 0.1507, 0.456], ["Si", 0.9903, 0.9418, 0.3725], ["Al", 0.5012, 0.9652, 0.4362], ["O", 0.3838, 0.5075, 0.8034], ["O", 0.9705, 0.9323, 0.5143], ["O", 0.3551, 0.157, 0.6169], ["O", 0.2344, 0.5821, 0.9577], ["N", 0.3583, 0.7131, 0.5431], ["O", 0.8711, 0.894, 0.3238], ["O", 0.7073, 0.2665, 0.1546], ["N", 0.6071, 0.3157, 0.5984], ["O", 0.6157, 0.9435, 0.3204], ["N", 0.757, 0.6857, 0.7987], ["O", 0.9717, 0.8215, 0.8018], ["N", 0.2053, 0.8365, 0.1773], ["O", 0.0672, 0.223, 0.95], ["Si", 0.6238, 0.2824, 0.459], ["Si", 0.2706, 0.961, 0.9093], ["N", 0.3772, 0.0091, 0.8289], ["Si", 0.1837, 0.2977, 0.8933], ["Si", 0.6324, 0.4963, 0.0009], ["Si", 0.4379, 0.3327, 0.2868], ["O", 0.9124, 0.5213, 0.4388], ["O", 0.7926, 0.1182, 0.3109], ["O", 0.5312, 0.1301, 0.0132], ["Si", 0.9145, 0.5811, 0.5572], ["Si", 0.8971, 0.0061, 0.6161], ["O", 0.0896, 0.6851, 0.0373], ["O", 0.2868, 0.0257, 0.0395], ["O", 0.0345, 0.4202, 0.0529], ["O", 0.7647, 0.8582, 0.9375], ["O", 0.3667, 0.2746, 0.3979], ["O", 0.5876, 0.7786, 0.1725], ["O", 0.9249, 0.8468, 0.0898], ["O", 0.4396, 0.602, 0.3484], ["O", 0.621, 0.4914, 0.744], ["Al", 0.7889, 0.3404, 0.8536], ["Al", 0.4535, 0.8764, 0.8384], ["O", 0.1809, 0.2497, 0.2399], ["N", 0.1426, 0.8445, 0.6438], ["Si", 0.0712, 0.9123, 0.754], ["N", 0.1454, 0.4266, 0.8322], ["Al", 0.3547, 0.1498, 0.7575], ["O", 0.9508, 0.2169, 0.1442], ["Al", 0.4274, 0.0938, 0.1053], ["Al", 0.7485, 0.3884, 0.6113], ["Si", 0.2589, 0.5367, 0.8319], ["Al", 0.7585, 0.9712, 0.2809], ["N", 0.7698, 0.3258, 0.4637], ["N", 0.2413, 0.6566, 0.3259], ["O", 0.2581, 0.3279, 0.0021], ["O", 0.3964, 0.7805, 0.7304], ["O", 0.6265, 0.4676, 0.1334], ["Al", 0.2493, 0.7229, 0.0479], ["N", 0.0955, 0.8387, 0.3913], ["Si", 0.8417, 0.9346, 0.0257], ["O", 0.9019, 0.0326, 0.9476], ["Si", 0.5216, 0.8638, 0.2453], ["Al", 0.8272, 0.8351, 0.7889], ["Si", 0.3499, 0.5802, 0.2425]]}, "run_times": ["r²SCAN and HSE06 on the channel's crystal in our DFT code (8 atoms): 8 s on 16 vCPUs (Intel Xeon).", "melt, quench and vibrations of the glass with PET-MAD, 6 runs (126 atoms): 1,967 to 2,327 s each on 4 vCPUs (Intel Xeon).", "r²SCAN relaxation of the glass in our DFT code, 6 runs (126 atoms): 115 to 253 s each on 16 vCPUs (AMD EPYC, Intel Xeon).", "levels of the glass in our DFT code, once with HSE06 and twice with dielectric-dependent PBE0, 6 runs (126 atoms): 173 to 290 s each on 16 vCPUs (AMD EPYC, Intel Xeon).", "melt and quench of the insulator on the channel with PET-MAD, 10 runs (299 atoms): 778 to 2,802 s each on 16 vCPUs (AMD EPYC, Intel Xeon).", "r²SCAN relaxation of the stack in our DFT code, 10 runs (395 atoms): 157 to 637 s each on 16 vCPUs (AMD EPYC, Intel Xeon)."]}